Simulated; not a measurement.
{"formula": "La2Pt4Ga3As", "space_group": "P-4m2", "property": "electric field gradients and quadrupole couplings", "method": {"name": "r²SCAN", "program": "dft", "known_error": "In our tests on 74 crystals, 83 quadrupole couplings of various elements lay typically 10% from the measured ones, and within 25% four times in five, though small ones can be far off."}, "notes": ["The gradients are for atoms at rest. Vzz is the tensor's principal value of largest size. A coupling is the size of eQVzz/h, for the isotope's tabulated quadrupole moment Q (Stone, IAEA, INDC(NDS)-0833, 2021). A site's number counts its element's sites in the structure's order.", "Spin–orbit coupling is left out, which can move the gradients at and beside Pt. In our tests it moved some heavy elements' by next to nothing, and Bi's in Bi₂Se₃ by over half."], "caution": "Some of these results are doubtful; see the notes after them.", "structure": {"cell": {"a": 4.438, "c": 9.96}, "sites": [["La", "2g", 0, 0.5, 0.2529], ["Pt", "1a", 0, 0, 0], ["Pt", "1b", 0.5, 0.5, 0], ["Pt", "2g", 0, 0.5, 0.6249], ["Ga", "1c", 0.5, 0.5, 0.5], ["Ga", "2g", 0, 0.5, 0.8759], ["As", "1d", 0, 0, 0.5]], "relaxed_in": "r²SCAN", "starting_structure": "a calculated one from the Alexandria database"}, "values": {"sites": {"La": {"Vzz_1e21_V_per_m2": -4.21, "asymmetry": 0.7, "isotope": "139La", "quadrupole_coupling_size_MHz": 21.0, "highest_NQR_line_MHz": 4.27}, "Pt1": {"Vzz_1e21_V_per_m2": null}, "Pt2": {"Vzz_1e21_V_per_m2": null}, "Pt3": {"Vzz_1e21_V_per_m2": null}, "Ga1": {"Vzz_1e21_V_per_m2": -6.78, "asymmetry": 0.0, "isotope": "69Ga", "quadrupole_coupling_size_MHz": 28.0, "highest_NQR_line_MHz": 14.0}, "Ga2": {"Vzz_1e21_V_per_m2": -3.03, "asymmetry": 0.0, "isotope": "69Ga", "quadrupole_coupling_size_MHz": 12.5, "highest_NQR_line_MHz": 6.25}, "As": {"Vzz_1e21_V_per_m2": -6.13, "asymmetry": 0.0, "Vzz_axis": "along c", "isotope": "75As", "quadrupole_coupling_size_MHz": 46.1, "highest_NQR_line_MHz": 23.0}}}, "ground_state": {"method": "r²SCAN", "program": "dft", "energy_above_hull_meV_per_atom": 55, "magnetic_order": "none"}, "notes_on_the_results": {"notes": ["In 10²¹ V/m², Vzz comes out as +11.4 (asymmetry 0.00) at Pt1, +11.7 (asymmetry 0.00) at Pt2 and −7.3 (asymmetry 0.16) at Pt3. That isn't given as a value, since it's what is left of large parts that cancel, on which our codes have disagreed.", "By Löwdin's projections, As's p orbital along the axis of Vzz holds 1.23 electrons, and the two across it 1.13 each on average. These counts move charge from anions to cations, so they compare only between sites with like neighbours, and to about 0.03 electron. In our tests an imbalance of under 0.2 electron followed the gradient poorly.", "At La, Ga1 and Ga2, a coarser mesh of k-points may change the gradient by up to a quarter, or by 0.04 × 10²¹ V/m² where it is small."]}, "run_times": {"this_property": ["r²SCAN single point with electric field gradients (10 atoms, 2,028 k-points): 25 s on 16 vCPUs (AMD EPYC).", "r²SCAN single point with electric field gradients (10 atoms, 968 k-points): 2.2 min on 4 vCPUs (Intel Xeon).", "r²SCAN single point (10 atoms, 432 k-points): 61 s on 4 vCPUs (Intel Xeon).", "Together these used 20 vCPU-minutes."]}}